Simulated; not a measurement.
{"property": "adsorption energy", "adsorbate": "SiMe3Cl", "adsorbate_name": "chlorotrimethylsilane", "adsorbate_formula": "C3H9ClSi", "surface": "bare TaC(100)", "series": ["Adsorption of SiMe3Cl on the bare (100) faces of cubic nitrides and carbides, changing the compound"], "definition": "The energy of the slab with one adsorbate, less those of the relaxed clean slab and the free adsorbate, so that a negative one means binding. It has no zero-point, thermal or spin–orbit term.", "method": "Plane-wave PAW DFT, with a dipole correction and Gaussian smearing of 0.2 eV, extrapolated to none. r²SCAN+rVV10 relaxed the slabs at a cutoff of 570 eV with a shifted 3×3 mesh, and their energies are single points with a shifted 4×4 mesh. rev-vdW-DF2 and vdW-DF2 each relaxed the lowest structure and its references again, with no search of its own (so a looser form may be lower in it) and with the slab scaled to its own lattice, at 510 eV (570 for vdW-DF2). The free adsorbate is in a box, at Γ with 0.01 eV of smearing, relaxed from a conformer that the learned potential OrbMol chose. The DFT code's cutoffs are the middle of a smooth edge, and its single points have its search for lower electronic states. The slab's runs have no spin.", "slab": "The slab was cut from the bulk crystal, with 4 atomic layers. The lowest 2 are held at the bulk's places. Its cell has 52 Ta and 52 C, and one adsorbate on one side, which is 0.78 per nm².", "search": "The learned potential PET-MAD with D3 and another learned potential proposed poses from 240 starts and 48 further moves. DFT took a few steps in 13 trials, and went on to relax 7. The search was for the whole molecule, and didn't look for its reactions, whose products may lie much lower. Starts were put in contact, so a barrier may lie between the gas and a structure here.", "known_errors": "Against 5 measured energies of small molecules on RuO₂, IrO₂ and TiN, r²SCAN+rVV10 failed our check. It missed them by 0.47 eV on average (41% of their mean), mostly binding too strongly. The other methods' errors in the energies were 31% in rev-vdW-DF2, 17% in vdW-DF2 and 36% in RPBE. None of those adsorbates had Cl or Si. Against the RPA on its own structures, on Cu, Ru, Mo and TiN, r²SCAN+rVV10 bound molecules more strongly by 0.42 eV on average (44%, in 38 cases), and atoms and radicals by 0.45 eV (12%, in 17). rev-vdW-DF2 did so by 21% and 13%. In 70 random cases, two searches that were at least as thorough as this one differed by over 0.05 eV in five (by up to 1.2 eV, or about 50%), and in a sixth only one of them found a minimum with the molecule whole. So a lower structure is missed in a few per cent or more. In 25 cases, 1.3 to 2 times the area moved the energy by 0.02 eV on average (1%), and 0.19 at most. On ten metallic faces two more held layers moved CO's and O's energies by 0.06 eV on average (2%), and by 0.13 at most.", "adsorption_energy_eV": {"r²SCAN+rVV10": -0.78, "rev-vdW-DF2": -0.66, "vdW-DF2": -0.51}, "agreement": "The 3 functionals agree on the sign. They span 0.27 eV, or 35% of r²SCAN+rVV10's value.", "lower_product_from_another_start": {"about": "So in r²SCAN+rVV10 the whole adsorbate is at best metastable. The barrier to this wasn't calculated and may be high, and other products may lie lower.", "binding": "It is split into C3H9Si (bonded to the surface's C and Ta) and Cl (bonded to the surface's Ta). Within the adsorbate 1 Si–Cl bond opened.", "energy_from_the_same_zero_eV": {"r²SCAN+rVV10": -1.42, "rev-vdW-DF2": -1.15, "vdW-DF2": -0.78}}, "log10_of_the_desorption_rate_per_s": {"about": "Only an estimate, which takes the binding energy for the barrier. Its prefactor of 1e16 per second is assumed, and could be off by two or three powers of ten. Each 0.1 eV of error in the energy is about another, and r²SCAN+rVV10 mostly binds too strongly, so the true rate is probably higher, and may lie outside the range. A reaction may come first.", "150 °C": {"r²SCAN+rVV10": 7, "range_over_the_functionals": [7, 10]}, "300 °C": {"r²SCAN+rVV10": 9, "range_over_the_functionals": [9, 12]}}, "in_r²SCAN+rVV10": {"geometry": {"about": "A bond here is a distance within 0.4 Å of the sum of two covalent radii, or 0.3 Å with H.", "binding": "Its Cl is bonded to 1 Ta of the surface.", "bonds_to_the_surface": {"adsorbate Cl (which had bonds to 1 Si) to surface Ta (which had 5 C among its neighbours)": {"ang": [2.81], "bond_index_ICOBI": [0.21]}}, "height_of_its_lowest_Cl_over_the_outermost_C_and_Ta_ang": 2.76, "its_most_changed_bonds_free_and_adsorbed_ang": {"Si–Cl": [[2.081, 2.119]]}, "largest_move_in_the_slab_but_for_H_ang": {"Ta": 0.04}, "shortest_distance_to_its_periodic_images_ang": 6.8}, "parts_of_the_energy_eV": {"straining_the_slab": 0.04, "straining_the_adsorbate": 0.06, "joining_the_two_in_those_shapes": -0.88}, "rVV10's_term_within_the_whole_eV": -0.45, "bader_charges_e": {"net_on_the_adsorbate's_atoms": -0.04, "at_its_closest_bonds_before_and_after": {"adsorbate Cl (which had bonds to 1 Si)": [-0.81, -0.8], "surface Ta (which had 5 C among its neighbours)": [1.98, 2.02]}}, "dipole_of_the_free_adsorbate_debye": 2.26, "work_function_clean_and_covered_eV": [3.62, 2.85], "d_band_centre_of_the_clean_site_from_the_fermi_level_eV": {"Ta": 0.38}, "other_relaxed_structures": [{"binding": "Its H is near enough to the surface's Ta for a long or partial bond.", "closest_bonds": ["adsorbate H (which had bonds to 1 C) to surface Ta (which had 5 C among its neighbours), 2.68 Å"], "energy_from_the_same_zero_eV": -0.55}], "structure": {"about": "In Å, from the slab's nearest atom, with z along the outward normal.", "cell_ang": [[11.354, 0.0, 0.0], [0.0, 11.354, 0.0], [0.0, 0.0, 28.0]], "adsorbate": ["Si -1.62 -1.06 3.97", "C -1.26 -1.66 5.70", "H -1.21 -0.80 6.38", "H -2.05 -2.32 6.06", "H -0.31 -2.19 5.74", "C -3.26 -0.21 3.84", "H -3.27 0.68 4.47", "H -3.45 0.10 2.81", "H -4.07 -0.86 4.16", "C -0.21 -0.05 3.30", "H -0.56 0.61 2.50", "H 0.21 0.60 4.07", "H 0.60 -0.69 2.93", "Cl -1.74 -2.86 2.85"], "nearest_atoms_of_the_slab": ["Ta 0.00 0.00 0.00", "C -0.44 2.18 0.18", "Ta -1.76 -2.62 0.04", "C -2.19 -0.43 0.18", "Ta -4.38 -0.88 0.00", "C 0.44 -2.19 0.17", "C -4.81 1.31 0.18", "C -1.32 -4.82 0.17", "C 2.18 0.43 0.18", "Ta -2.63 1.75 -0.01", "C -3.95 -3.06 0.17", "Ta 2.62 -1.76 0.00"]}}, "as_the_other_functionals_relaxed_it": {"rev-vdW-DF2": {"lattice_longer_by_percent": 0.2, "bond_from_its_Cl_to_Ta_ang": 2.83}, "vdW-DF2": {"lattice_longer_by_percent": 2.3, "bond_from_its_Cl_to_Ta_ang": 3.08}}, "orbital_levels_from_the_vacuum_eV": {"about": "An empty level within 1.2 eV of the vacuum is left out.", "r²SCAN+rVV10": {"free_adsorbate": {"highest_filled": -7.3}}}, "runs_below": "They are those on the slab with its adsorbate, and any that ran out of memory. The references' had like inputs, and are left out with their warnings. The first steps were stopped after six on purpose, which the DFT code can call a failure.", "run_times": ["run in the DFT code that needed more memory, 19 runs: 185 to 667 s each on 8 vCPUs (AMD EPYC, Intel Xeon).", "relaxations with a learned potential, and not DFT (118 atoms): 31 s on one shared H100.", "search for poses with the learned potential PET-MAD-S 1.6.0 and D3 (118 atoms): 837 s on 16 vCPUs (AMD EPYC).", "r²SCAN+rVV10 first steps from several poses in the DFT code, 4 runs (118 atoms): 1,270 to 4,774 s each on 16 vCPUs (AMD EPYC, Intel Xeon).", "r²SCAN+rVV10 relaxation, 7 runs (118 atoms): 160 to 2,671 s each on 16 vCPUs (AMD EPYC, Intel Xeon).", "run in the DFT code that needed more memory, 2 runs: 1,118 to 2,022 s each on 16 vCPUs (AMD EPYC, Intel Xeon).", "r²SCAN+rVV10 single point (118 atoms): 1,302 s on 32 vCPUs (Intel Xeon).", "r²SCAN+rVV10 single point, 2 runs (118 atoms): 637 to 721 s each on 16 vCPUs (Intel Xeon).", "rev-vdW-DF2 relaxation, 2 runs (118 atoms): 731 to 1,002 s each on 16 vCPUs (AMD EPYC, Intel Xeon).", "rev-vdW-DF2 single point, 2 runs (118 atoms): 300 to 387 s each on 16 vCPUs (AMD EPYC, Intel Xeon).", "vdW-DF2 relaxation, 2 runs (118 atoms): 2,319 to 2,717 s each on 16 vCPUs (Intel Xeon).", "vdW-DF2 single point, 2 runs (118 atoms): 262 to 733 s each on 16 vCPUs (AMD EPYC, Intel Xeon)."]}